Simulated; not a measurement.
{"material": "amorphous SiO₂/largely crystalline HfO₂ with an oxide layer of Eu, at 3.6×10¹⁴ cations/cm²", "family": "thinner and thicker dipole layers between amorphous silica and largely crystalline hafnia", "design": {"dopant": "Eu", "codopant": null, "share": 50, "cations": 4}, "added_cations_1e14_per_cm2": {"Eu": 3.63}, "method": "Learned potentials made this structure. NEP89 quenched the two films, and PET-MAD relaxed them, and then, with every mass set to 25 u, melted the middle of the stack at 5000 K, held it at 3200 K for 4.5 ps, cooled it to 1400 K in 9 ps and then to 100 K, and relaxed it. r²SCAN in VASP at 420 eV (PAW, Γ point, dipole correction) then relaxed it for up to 12 steps, towards 0.12 eV/Å. Atoms tagged 0 stayed where the potentials put them, and those tagged 2 moved as one body. A threshold shift is the vacuum step of a blank, which is the same stack with a layer of HfO₂, less this stack's. The learned potential is poor for open 4f shells, so it melted Y in place of Eu, and only the DFT relaxation tells the two apart. There Eu is trivalent, with its 4f electrons held in the core, so their levels are left out of the gap. Our DFT code has no PAW file of Eu, Gd or Yb with 4f in the core, so VASP calculated these cells. The undoped ones are our DFT code's. The blank's layer has as many cations as this one. What HSE06 adds to the blank is taken from a blank with eight. No cell was tested for whether bonds still join the silica to the hafnia.", "check_against_measurements": "At this dose the method failed its check. With La, Al and Y, mean shifts from the blank were 0.165 V off, where predicting no shift gives 0.166, though the three came out in the measured order. From the stack with no layer, which wasn't the check's zero, they were 0.05 V off. The measured values were interpolated or scaled from other doses, and the other elements and quantities are unchecked at this one. No measured shift was compared for Eu.", "limits": "There is no silicon channel, gate metal or fixed charge, and the layer was put at the interface by hand. The potentials have no explicit long-range electrostatics. PET-MAD's energies favour large dipoles more than r²SCAN's do, so it probably exaggerates differences between layers. The slab's free faces can set its gap. The melt's height is fixed by an assumed volume for each oxide, which the added thickness mostly repeats.", "note": "This is one small glass. Its step scatters from glass to glass by 0.6 to 1.2 V, depending on the layer, so only the mean of many is a prediction. A state's shares are of its weight inside VASP's PAW spheres, and another division would give other shares.", "zero_of_the_shifts": "The blank only adds HfO₂ to HfO₂, which should shift nothing, yet its vacuum step lies 0.21 ± 0.05 V from that of the stack with no layer, for an unknown cause. So the zero of these shifts is unsure by about that much, and those from the blank were mostly more negative than the measured ones.", "threshold_shift_of_all_cells_V": {"mean": -0.26, "standard_error": 0.078, "cells": 127, "mean_from_the_stack_with_no_layer": -0.049}, "r2SCAN": {"vacuum_step_hafnia_less_silica_eV": -2.69, "slab_gap_eV": 3.224, "highest_filled_state_shares": {"O": 0.99, "Si": 0.01, "Hf": 0.0, "Eu": 0.0}, "lowest_empty_state_shares": {"O": 0.14, "Si": 0.0, "Hf": 0.85, "Eu": 0.0}, "threshold_shift_V": 0.735, "largest_force_left_eV_per_angstrom": 0.074, "dopants": {"Eu": {"effective_coordination_number": 5.36, "oxygen_bond_angstrom": 2.334, "share_of_its_oxygens_on_Si": 0.53, "share_of_its_oxygens_on_Hf": 0.53}}, "Si_O_Si_bridges": 45, "oxygens_on_one_Si": 7, "O_O_bonds": 0}, "structure_from_the_learned_potentials": {"cell_angstrom": [10.5, 10.5, 28.0], "elements": "O O O O O Si O Si O O O O Si O Si O Si O Si O O O O Si O Si Si Si O Si O O O Si O Si Si O Si Si O O Si O O Si O Si O O O O O O O Si Si O O O O Si O O O O O O Si O O Si O O O O Hf O Hf Hf Hf Hf O O O O O O O Hf O O O O O O Hf O Hf Hf O O O O O O Hf O O O O Hf O Hf O O O Hf O Hf O O O O Hf O O O O O Hf Hf Hf O O Hf Hf O O Hf O Hf Hf Hf O O Eu Eu O Eu Eu O O O", "tags": "1110100010101001100111111110100100011111110100100011001110100000010000101121112222212122212111212212111121221121212122222211221222121111121121121111111111", "positions_angstrom": [[4.664, 1.322, 10.569], [2.331, 7.638, 9.871], [5.402, 8.765, 9.995], [7.817, 4.798, 8.021], [0.664, 4.044, 12.002], [1.522, 1.25, 6.27], [5.402, 3.393, 7.764], [4.64, 0.647, 6.401], [4.659, 9.624, 14.134], [2.52, 8.545, 5.45], [3.952, 4.776, 9.746], [1.077, 5.396, 6.751], [5.013, 0.019, 9.517], [9.558, 6.74, 7.982], [8.636, 4.002, 6.865], [9.228, 1.047, 8.95], [2.088, 7.234, 11.39], [3.071, 0.876, 6.156], [10.462, 2.067, 8.623], [2.923, 1.021, 15.158], [9.173, 8.646, 13.464], [7.539, 6.918, 9.632], [4.568, 1.577, 13.155], [10.134, 5.235, 11.66], [10.33, 1.581, 12.455], [8.325, 9.335, 12.301], [4.365, 0.703, 14.468], [1.106, 8.886, 6.167], [9.365, 5.5, 13.05], [4.436, 5.568, 5.769], [0.708, 10.421, 5.707], [0.565, 2.564, 10.004], [4.964, 9.688, 5.768], [10.241, 6.297, 6.563], [1.336, 2.779, 5.664], [8.676, 1.688, 12.716], [4.408, 5.212, 11.212], [8.098, 1.904, 11.209], [4.058, 2.183, 11.771], [8.171, 0.671, 10.105], [3.205, 6.101, 11.933], [9.38, 5.124, 10.222], [2.011, 4.146, 6.297], [8.906, 9.902, 10.914], [1.316, 8.785, 7.794], [4.153, 4.334, 8.249], [2.424, 2.135, 11.801], [5.995, 3.208, 6.24], [0.04, 7.7, 5.785], [4.352, 5.691, 7.39], [0.587, 6.588, 11.566], [7.913, 0.224, 13.181], [7.597, 3.036, 6.134], [9.241, 5.176, 5.895], [3.308, 10.043, 9.461], [0.878, 2.493, 11.586], [6.404, 7.641, 10.584], [9.753, 3.099, 7.606], [7.081, 8.328, 11.957], [5.626, 4.54, 5.375], [3.855, 8.33, 7.689], [4.02, 8.399, 6.059], [4.667, 7.1, 5.323], [5.421, 1.825, 5.636], [1.115, 1.322, 7.815], [6.726, 0.269, 9.64], [2.792, 3.655, 7.65], [5.012, 0.698, 7.985], [2.661, 8.774, 8.711], [3.067, 4.83, 5.255], [4.581, 3.772, 11.92], [8.626, 5.834, 8.951], [2.312, 10.496, 18.978], [4.197, 0.191, 17.241], [2.287, 1.997, 22.744], [2.202, 6.91, 15.098], [4.232, 9.434, 18.722], [0.526, 5.556, 17.212], [7.537, 8.395, 22.317], [2.285, 5.808, 21.222], [0.536, 8.396, 22.319], [0.537, 3.144, 22.319], [7.537, 6.922, 20.929], [9.279, 8.356, 18.885], [0.536, 9.646, 20.735], [4.107, 5.488, 17.005], [0.537, 1.673, 20.929], [5.788, 7.25, 22.743], [0.537, 4.396, 20.736], [5.796, 6.808, 17.239], [9.284, 9.689, 22.69], [5.603, 6.313, 11.247], [5.597, 7.485, 15.356], [7.49, 2.872, 16.942], [9.286, 1.997, 22.743], [9.215, 5.567, 19.049], [4.037, 8.394, 22.32], [7.536, 1.672, 20.929], [5.83, 1.61, 17.345], [5.786, 5.808, 21.221], [7.503, 5.544, 17.034], [2.059, 2.936, 18.384], [4.118, 2.709, 17.042], [5.914, 8.254, 18.718], [2.286, 7.248, 22.745], [9.472, 6.517, 15.461], [5.786, 0.559, 21.218], [9.286, 7.248, 22.744], [7.653, 8.169, 16.898], [3.638, 7.943, 17.63], [4.034, 4.394, 20.738], [0.423, 9.646, 18.599], [7.536, 9.645, 20.733], [2.267, 6.61, 17.076], [4.035, 9.644, 20.736], [5.913, 0.315, 19.062], [2.284, 9.69, 22.693], [2.286, 0.559, 21.22], [0.537, 6.923, 20.93], [9.286, 0.56, 21.218], [5.786, 1.999, 22.744], [5.786, 4.44, 22.695], [9.238, 2.999, 18.923], [5.766, 5.541, 19.041], [7.536, 3.144, 22.319], [4.037, 1.672, 20.93], [0.782, 8.088, 17.398], [4.036, 6.921, 20.933], [7.534, 4.395, 20.736], [2.283, 4.439, 22.696], [7.464, 4.21, 18.624], [9.287, 5.809, 21.22], [7.598, 9.437, 18.581], [9.252, 0.36, 19.054], [5.788, 3.038, 18.866], [2.53, 1.339, 17.089], [4.01, 4.158, 18.539], [9.286, 4.438, 22.692], [0.504, 0.6, 17.13], [9.203, 1.719, 17.372], [5.787, 9.69, 22.692], [0.46, 4.152, 18.583], [9.349, 6.888, 17.413], [4.036, 3.144, 22.32], [2.121, 8.26, 12.624], [7.63, 0.265, 16.976], [3.868, 7.629, 13.916], [8.791, 4.391, 15.146], [10.162, 3.23, 16.501], [0.186, 7.236, 13.856], [6.827, 9.457, 15.096], [2.326, 5.486, 19.043], [5.734, 0.988, 15.355], [8.377, 2.76, 13.841]]}, "structure_after_r2SCAN": {"cell_angstrom": [10.5, 10.5, 28.0], "elements": "O O O O O Si O Si O O O O Si O Si O Si O Si O O O O Si O Si Si Si O Si O O O Si O Si Si O Si Si O O Si O O Si O Si O O O O O O O Si Si O O O O Si O O O O O O Si O O Si O O O O Hf O Hf Hf Hf Hf O O O O O O O Hf O O O O O O Hf O Hf Hf O O O O O O Hf O O O O Hf O Hf O O O Hf O Hf O O O O Hf O O O O O Hf Hf Hf O O Hf Hf O O Hf O Hf Hf Hf O O Eu Eu O Eu Eu O O O", "tags": "1110100010101001100111111110100100011111110100100011001110100000010000101121112222212122212111212212111121221121212122222211221222121111121121121111111111", "positions_angstrom": [[4.689, 1.31, 10.552], [2.393, 7.588, 9.823], [5.404, 8.761, 10.013], [7.817, 4.798, 8.021], [0.669, 4.036, 11.991], [1.522, 1.25, 6.27], [5.402, 3.393, 7.764], [4.64, 0.647, 6.401], [4.877, 9.586, 14.072], [2.52, 8.545, 5.45], [4.005, 4.76, 9.749], [1.077, 5.396, 6.751], [5.016, 0.011, 9.506], [9.558, 6.74, 7.982], [8.636, 4.002, 6.865], [9.245, 1.025, 8.911], [2.163, 7.192, 11.335], [3.071, 0.876, 6.156], [10.462, 2.067, 8.623], [3.145, 0.951, 15.143], [9.192, 8.634, 13.444], [7.523, 6.894, 9.648], [4.689, 1.563, 13.124], [10.172, 5.254, 11.643], [10.417, 1.536, 12.409], [8.374, 9.324, 12.246], [4.58, 0.656, 14.421], [1.106, 8.886, 6.167], [9.444, 5.561, 13.046], [4.436, 5.568, 5.769], [0.708, 10.421, 5.707], [0.597, 2.557, 9.995], [4.964, 9.688, 5.768], [10.241, 6.297, 6.563], [1.336, 2.779, 5.664], [8.766, 1.674, 12.65], [4.448, 5.178, 11.212], [8.168, 1.884, 11.155], [4.128, 2.176, 11.762], [8.193, 0.642, 10.056], [3.193, 5.997, 11.89], [9.389, 5.138, 10.226], [2.011, 4.146, 6.297], [8.94, 9.855, 10.846], [1.316, 8.785, 7.794], [4.153, 4.334, 8.249], [2.494, 2.182, 11.815], [5.995, 3.208, 6.24], [0.04, 7.7, 5.785], [4.352, 5.691, 7.39], [0.647, 6.594, 11.52], [8.008, 0.224, 13.114], [7.597, 3.036, 6.134], [9.241, 5.176, 5.895], [3.307, 10.033, 9.478], [0.941, 2.495, 11.564], [6.412, 7.645, 10.59], [9.753, 3.099, 7.606], [7.105, 8.328, 11.961], [5.626, 4.54, 5.375], [3.855, 8.33, 7.689], [4.02, 8.399, 6.059], [4.667, 7.1, 5.323], [5.421, 1.825, 5.636], [1.115, 1.322, 7.815], [6.741, 0.236, 9.628], [2.792, 3.655, 7.65], [5.012, 0.698, 7.985], [2.661, 8.774, 8.711], [3.067, 4.83, 5.255], [4.678, 3.754, 11.921], [8.626, 5.834, 8.951], [2.6, 10.452, 18.903], [4.482, 0.14, 17.172], [2.576, 1.933, 22.647], [2.5, 6.901, 15.048], [4.522, 9.387, 18.64], [0.826, 5.528, 17.145], [7.826, 8.331, 22.22], [2.574, 5.745, 21.125], [0.825, 8.332, 22.223], [0.826, 3.081, 22.222], [7.826, 6.858, 20.832], [9.576, 8.34, 18.818], [0.825, 9.583, 20.638], [4.393, 5.423, 16.944], [0.826, 1.61, 20.833], [6.076, 7.186, 22.646], [0.826, 4.332, 20.64], [6.068, 6.764, 17.199], [9.573, 9.625, 22.594], [5.588, 6.35, 11.329], [5.856, 7.424, 15.329], [7.78, 2.816, 16.886], [9.574, 1.933, 22.646], [9.509, 5.514, 18.977], [4.326, 8.331, 22.224], [7.824, 1.608, 20.832], [6.102, 1.568, 17.26], [6.075, 5.744, 21.124], [7.771, 5.493, 16.99], [2.342, 2.902, 18.328], [4.383, 2.646, 16.996], [6.199, 8.23, 18.645], [2.575, 7.184, 22.649], [9.744, 6.542, 15.459], [6.074, 0.495, 21.122], [9.575, 7.184, 22.648], [7.94, 8.098, 16.884], [3.936, 7.868, 17.604], [4.323, 4.331, 20.641], [0.709, 9.613, 18.522], [7.825, 9.582, 20.637], [2.567, 6.566, 16.993], [4.323, 9.581, 20.639], [6.199, 0.273, 18.982], [2.573, 9.626, 22.597], [2.574, 0.496, 21.123], [0.826, 6.859, 20.833], [9.575, 0.496, 21.121], [6.075, 1.935, 22.647], [6.074, 4.376, 22.599], [9.519, 2.952, 18.861], [6.053, 5.498, 18.977], [7.825, 3.08, 22.223], [4.325, 1.609, 20.834], [1.096, 8.042, 17.375], [4.325, 6.857, 20.836], [7.823, 4.332, 20.639], [2.572, 4.376, 22.6], [7.74, 4.153, 18.549], [9.575, 5.745, 21.124], [7.882, 9.4, 18.502], [9.531, 0.32, 18.977], [6.069, 3.002, 18.77], [2.808, 1.288, 17.054], [4.276, 4.104, 18.462], [9.575, 4.374, 22.596], [0.779, 0.558, 17.075], [9.485, 1.678, 17.313], [6.076, 9.626, 22.596], [0.737, 4.101, 18.484], [9.663, 6.86, 17.393], [4.325, 3.08, 22.224], [2.285, 8.238, 12.55], [7.91, 0.225, 16.905], [4.161, 7.548, 13.754], [8.992, 4.388, 15.1], [10.457, 3.196, 16.482], [0.382, 7.316, 13.813], [7.107, 9.377, 15.024], [2.617, 5.432, 18.969], [5.953, 0.964, 15.293], [8.495, 2.747, 13.779]]}, "run_times": ["melt and quench of 2 cells with the learned potential PET-MAD, 64 runs (154 atoms): 1,886 to 5,614 s each on 4 vCPUs (AMD EPYC, Intel Xeon).", "r²SCAN relaxation in VASP, 127 runs (154 atoms): 874 to 3,984 s each on 16 vCPUs (AMD EPYC, Intel Xeon).", "HSE06 single point in VASP, 4 runs (154 atoms): 1,485 to 1,872 s each on 16 vCPUs (AMD EPYC, Intel Xeon)."]}